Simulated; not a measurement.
{"formula": "K2AsHF6", "space_group": "P1", "property": "refractive index and optical absorption", "method": {"name": "r²SCAN by independent particles, moved to HSE06's gap, without excitons, local fields, phonons or spin–orbit coupling", "program": "dft", "known_error": "In our tests on 54 crystals with direct gaps over 1.2 eV, it missed the refractive index measured below the gap by 3% on average, while Abbe numbers were about a quarter too high, and absorption near the edge was often only half the measured."}, "notes": ["The onsets rest on HSE06's gap, which is too narrow in such halides, and leave out excitons, which lower a real edge and so take back part of that error. In our tests on five, that gap lay from 1.5 eV under the measured edge of absorption to 0.3 above it.", "Coordinates of k are in the reciprocal axes of the conventional cell.", "The remaining notes are on the crystal's structure and ground state.", "The gap of a halide in r²SCAN is typically 25 to 35% too narrow, by our tests."], "caution": "The crystal's structure or ground state is in some doubt; see the notes after the results.", "structure": {"cell": {"a": 4.95, "b": 6.717, "c": 6.278, "alpha": 66.17, "beta": 66.6, "gamma": 71.34}, "sites": [["K", "1a", 0, 0, 0], ["K", "1a", 0.4536, 0.539, 0.6371], ["As", "1a", 0.2083, 0.2772, 0.3109], ["H", "1a", 0.5748, 0.6553, 0.092], ["F", "1a", 0.0563, 0.3619, 0.6126], ["F", "1a", 0.1641, 0.9981, 0.5073], ["F", "1a", 0.4133, 0.1639, 0.0372], ["F", "1a", 0.3979, 0.6286, 1.0179], ["F", "1a", 0.5659, 0.2257, 0.3426], ["F", "1a", 0.7168, 0.6796, 0.1651]], "relaxed_in": "r²SCAN", "starting_structure": "a calculated one from the Alexandria database"}, "values": {"refractive_index_at_long_wavelengths": 1.43, "electronic_permittivity": 2.04, "refractive_index_at_589_nm": 1.44, "refractive_index_at_589_nm_by_polarisation": {"at 48° from a": 1.4, "at 47° from a": 1.44, "at 20° from c": 1.47}, "birefringence_at_long_wavelengths": 0.059, "birefringence_at_589_nm": 0.063, "abbe_number": 55, "onset_of_direct_absorption_at_1_per_μm_eV": 6.55, "onset_above_band_gap_eV": 0.06, "onset_of_direct_absorption_at_10_per_μm_eV": 6.55, "direct_absorption_at_589_nm_per_μm": 0, "efficiency_of_an_ideal_solar_cell_0.5_μm_thick_by_direct_absorption_percent": 0.0}, "ground_state": {"method": "r²SCAN", "program": "dft", "energy_above_hull_meV_per_atom": 29, "magnetic_order": "none"}, "notes_on_the_results": {"notes": ["Every transition is moved up by 1.03 eV, which makes the least direct gap 6.55 eV, as in HSE06. The band gap in HSE06 is 6.49 eV, and without phonons nothing is absorbed between the two.", "The transition across r²SCAN's least direct gap, at the zone-boundary point k = (0.5, 0.5, 0.5), is allowed: its Kane energy 2|p|²/m is 1.31 eV, as a mean over polarisations.", "Some polarisation reaches 1 per μm at 6.55 eV, and each has done so by 6.94 eV. But they don't all reach it at once until 7.12 eV.", "Up to 14 eV, the mean ε₂, smoothed by 0.1 eV, has 8 peaks, of which the lowest in energy and the most prominent are 1.0 at 6.6 eV, 1.7 at 8.0 eV, 1.3 at 10.3 eV and 1.3 at 12.0 eV.", "The remaining notes are on the crystal's structure and ground state.", "The crystal's relaxation moved far from the starting structure.", "Started from a learned potential's guess instead, DFT relaxes the crystal into another form, with space group P1 and 16.17 Å³ per atom, which is 6 meV per atom lower, and which the energy above the hull doesn't count."]}, "run_times": {"this_property": ["HSE06 single point with band energies (10 atoms, 36 k-points, bands at 6 k-points): 21 s on 16 vCPUs (Intel Xeon).", "r²SCAN single point with independent-particle optics (10 atoms, 100 k-points, 50-point k-mesh for the optics, 76 bands, k·p interpolation between the k-points): 64 s on 4 vCPUs (Intel Xeon).", "r²SCAN single point with independent-particle optics (10 atoms, 100 k-points, 1 k-point for the optics, 24 empty bands): 43 s on 4 vCPUs (Intel Xeon).", "Together these used 13 vCPU-minutes."]}}